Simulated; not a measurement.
{"formula": "Hg2MnTe3", "space_group": "P3m1", "property": "refractive index and optical absorption", "method": {"name": "r²SCAN+rVV10 by independent particles, moved to HSE06's gap, without excitons, local fields, phonons or spin–orbit coupling", "program": "dft", "known_error": "In our test on PbTe, whose gap spin–orbit coupling nearly closes, this method falsely made it a solar cell of 28% efficiency."}, "notes": ["Spin–orbit coupling, which is left out, may change the gap and this spectrum.", "HSE06 can hold up moments and open a false gap in a compound that is really a metal, as many with one d electron or a mixed valence are.", "The onsets share the error of HSE06's gap. In our tests on eight chalcogenides of divalent manganese, HSE06 missed the measured gap by 0.3 eV on average, and was about 1 eV too narrow in the one oxide.", "The remaining notes are on the crystal's structure and ground state.", "A non-collinear magnetic order, of which none was calculated, may be lower.", "The ground state's two gaps alone don't show whether spin–orbit coupling has inverted the bands.", "r²SCAN+rVV10 can choose the wrong magnetic order, or give one to a crystal that really has none."], "caution": "Some of these results are doubtful; see the notes after them.", "structure": {"cell": {"a": 4.565, "c": 11.102}, "sites": [["Hg", "1a", 0, 0, 0], ["Hg", "1b", "1/3", "2/3", 0.3419], ["Mn", "1c", "2/3", "1/3", 0.6654], ["Te", "1a", 0, 0, 0.2533], ["Te", "1b", "1/3", "2/3", 0.5972], ["Te", "1c", "2/3", "1/3", 0.9101]], "relaxed_in": "r²SCAN+rVV10", "starting_structure": "a calculated one from the Materials Project"}, "values": {"refractive_index_at_long_wavelengths": 3.19, "electronic_permittivity": 10.2, "refractive_index_at_589_nm": 3.58, "refractive_index_at_589_nm_by_polarisation": {"across c": 3.45, "along c": 3.83}, "birefringence_at_long_wavelengths": 0.103, "birefringence_at_589_nm": 0.406, "abbe_number": null, "onset_of_direct_absorption_at_1_per_μm_eV": 0.77, "onset_above_band_gap_eV": 0.05, "onset_of_direct_absorption_at_10_per_μm_eV": 1.96, "direct_absorption_at_589_nm_per_μm": 13, "efficiency_of_an_ideal_solar_cell_0.5_μm_thick_by_direct_absorption_percent": 22.6}, "ground_state": {"method": "r²SCAN+rVV10", "program": "dft", "energy_above_hull_meV_per_atom": 17, "magnetic_order": "antiferromagnetic"}, "notes_on_the_results": {"notes": ["Spin–orbit coupling takes much of r²SCAN+rVV10's gap, so this spectrum, which lacks it, may be far from the real one.", "Every transition is moved up by 0.42 eV, which makes the least direct gap 0.71 eV, as in HSE06. That is also its band gap.", "The transition across r²SCAN+rVV10's least direct gap is allowed: its Kane energy 2|p|²/m is 3.25 eV, as a mean over polarisations (4.9 across c and 0.00 along c). Another strong transition lies only 0.04 eV higher, and isn't counted.", "Some polarisation reaches 1 per μm at 0.73 eV, and at 0.93 eV all of them do, a spread of 0.21 eV. By axis, it is first reached at 0.75 eV across c and 0.93 eV along c.", "Up to 8 eV, the mean ε₂, smoothed by 0.1 eV, has peaks of 10 at 3.4 eV and 7.9 at 6.5 eV.", "Light of 589 nm lies above the direct gap, so the index there is the real part of a complex one, which we haven't tested and which can change fast with the wavelength. The mean index doesn't rise from 656 nm to 486, where it is 3.42 and 3.41, so it has no Abbe number.", "Sunlight (AM1.5G) offers 60.1 mA/cm² above the band gap of 0.71 eV, of which a film 500 nm thick on a mirror, with no reflection at its front, absorbs 56.6. With only the radiative loss of a perfect absorber with that gap, a film's efficiency would be 22.6%. That is as uncertain as the absorption near the edge.", "The shift exceeds the gap that it corrects, so the strength of the absorption near the edge is uncertain. Where that absorption is strong, the index is uncertain too, even at long wavelengths. In a magnet one shift for all transitions is crude, and those within an ion's own shell, which colour many such crystals, are missing. Its magnetic order, with its orbitals, has less symmetry than the given structure, and so adds to any difference between polarisations. Domains, or warmth, would average that part out. If p, d or f levels of Hg and Te form a band edge, spin–orbit coupling mixes them, which can shrink the spread between polarisations.", "The order of its spins splits polarisations that the given structure makes alike, so the spread of the onsets is unsure, and the birefringence may owe something to that order.", "The remaining notes are on the crystal's structure and ground state.", "In its magnetic order, a distortion strains the crystal by up to 0.3% and shifts atoms by up to 0.02 Å, which is averaged out in the structure that is given.", "Calculated moments can open a gap as narrow as this crystal's in one that is really a metal, as r²SCAN's do in TaSe₂, though a real gap may also be wider."]}, "run_times": {"this_property": ["HSE06 single point with band energies, 2 runs (12 atoms, 30 k-points, spin-polarised): 52 s (bands at 2 k-points) and 82 s (bands at 9 k-points) on 16 vCPUs (AMD EPYC).", "HSE06 single point with band energies (12 atoms, 30 k-points, bands at 2 k-points, spin-polarised): 62 s on 32 vCPUs (Intel Xeon).", "PBEsol+U single point, 2 runs (12 atoms, 8 k-points, spin-polarised): 7 to 8 s each on 4 vCPUs (Intel Xeon).", "PBEsol+U search for the lowest filling of the orbitals (12 atoms, 8 k-points, spin-polarised, light settings): 8 s on 4 vCPUs (Intel Xeon).", "r²SCAN+rVV10 single point with independent-particle optics (12 atoms, 96 k-points, 48-point k-mesh for the optics, 182 bands, k·p interpolation between the k-points, spin-polarised): 2.5 min on 16 vCPUs (Intel Xeon).", "r²SCAN+rVV10 single point with independent-particle optics (12 atoms, 96 k-points, 1 k-point for the optics, 27 empty bands, spin-polarised): 75 s on 16 vCPUs (Intel Xeon).", "Together these used 2.2 vCPU-hours."]}}